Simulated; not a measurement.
{"formula": "PrFeSi2", "space_group": "Cmcm", "property": "altermagnetism and spin splitting", "method": {"name": "r²SCAN", "program": "our DFT code", "known_error": "Its classing of a given order agreed with a second analysis for all 137 antiferromagnets in our tests, so it is as sure as the calculated order and structure."}, "notes": ["In the calculated order, spins are opposed in half of the Fe–Fe pairs at 2.90 Å and in all at 4.06 Å. The real crystal's pattern can be another.", "The class leaves out the moments of the 4f electrons that are held in the core, and so holds only while those have no order of their own.", "The remaining notes are on the crystal's structure and ground state.", "Pr is calculated as trivalent, with its 4f electrons held in the core, so their moment and levels are left out. Its PAW file is pslibrary's, regenerated with an added f projector that was set by agreement with VASP.", "r²SCAN can give a metal moments that are too large, or that the real one lacks, and can choose the wrong order."], "caution": "The crystal's structure or ground state is in some doubt; see the notes after the results.", "structure": {"cell": {"a": 4.156, "b": 17.133, "c": 4.057}, "sites": [["Pr", "4c", 0, 0.1042, 0.25], ["Fe", "4c", 0, 0.7496, 0.25], ["Si", "4c", 0, 0.3172, 0.25], ["Si", "4c", 0, 0.4632, 0.25]], "relaxed_in": "r²SCAN", "starting_structure": "a measured one from the Crystallography Open Database"}, "values": {"is_altermagnet_without_4f_moments": false, "largest_spin_moment_within_a_sphere_without_4f_moments_μB": 2.25}, "ground_state": {"method": "r²SCAN", "program": "our DFT code", "energy_above_hull_meV_per_atom": 0, "magnetic_order_without_4f_moments": "antiferromagnetic"}, "notes_on_the_results": {"notes": ["It isn't an altermagnet, since a translation takes one spin's atoms to the other's, which makes the two spins' bands the same at every k-point. None of the orders that were searched is one.", "The remaining notes are on the crystal's structure and ground state.", "In its magnetic order, a distortion strains the crystal by up to 0.8%, which is averaged out in the structure that is given."]}}